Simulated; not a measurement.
{"formula": "ScHf2Ru3", "space_group": "P-3m1", "property": "Mössbauer parameters", "of": {"nucleus": "99Ru"}, "method": {"name": "r²SCAN", "program": "dft", "known_error": "In our tests its isomer shifts missed 11 measured ones by 0.06 mm/s on average, of a range of 1.9."}, "notes": ["The parameters are for atoms at rest. Velocities are for the γ ray of 89.4 keV. The coupling is eQVzz, for the excited level's tabulated quadrupole moment Q of +231 mb (Stone, IAEA, INDC(NDS)-0833, 2021). A site's number counts its element's sites in the structure's order.", "The isomer shift is against Ru metal, from the density at the nucleus by a straight line that is fitted to the measured shifts of 11 sites. Four of those are complex ions, which we calculated in salts of our own choice. We haven't compared this nucleus's calculated couplings with measured ones.", "Spin–orbit coupling is left out, which can move the gradients at and beside Hf. In our tests it moved some heavy elements' by next to nothing, and Bi's in Bi₂Se₃ by over half."], "structure": {"cell": {"a": 4.549, "c": 11.14}, "sites": [["Sc", "2d", "1/3", "2/3", 0.1653], ["Hf", "1a", 0, 0, 0], ["Hf", "1b", 0, 0, 0.5], ["Hf", "2d", "1/3", "2/3", 0.6699], ["Ru", "2c", 0, 0, 0.2523], ["Ru", "2d", "1/3", "2/3", 0.4187], ["Ru", "2d", "1/3", "2/3", 0.9165]], "relaxed_in": "r²SCAN", "starting_structure": "a guess, made by putting other elements into another crystal's structure, and relaxing or resizing it with learned potentials"}, "values": {"sites": {"Ru1": {"isomer_shift_mm_per_s": -0.1, "quadrupole_coupling_mm_per_s": 0.02, "Vzz_1e21_V_per_m2": 0.25, "asymmetry": 0, "Vzz_axis": "along c (towards a neighbouring Hf)"}, "Ru2": {"isomer_shift_mm_per_s": -0.1, "quadrupole_coupling_mm_per_s": -0.03, "Vzz_1e21_V_per_m2": -0.38, "asymmetry": 0, "Vzz_axis": "along c (along its bonds to Hf and Sc)"}, "Ru3": {"isomer_shift_mm_per_s": -0.1, "quadrupole_coupling_mm_per_s": 0.02, "Vzz_1e21_V_per_m2": 0.25, "asymmetry": 0, "Vzz_axis": "along c (along its bonds to Hf and Sc)"}}, "mean_isomer_shift_mm_per_s": -0.1}, "ground_state": {"method": "r²SCAN", "program": "dft", "energy_above_hull_meV_per_atom": 0, "magnetic_order": "none"}, "notes_on_the_results": {"notes": ["By Löwdin's projections, Ru1's d orbitals hold 7.49 electrons, and dxy + dx²−y² − (dxz + dyz)/2 − dz² is +0.03, with z along the axis of Vzz; Ru2's d orbitals hold 7.45 electrons, and dxy + dx²−y² − (dxz + dyz)/2 − dz² is −0.03, with z along the axis of Vzz; Ru3's d orbitals hold 7.50 electrons, and dxy + dx²−y² − (dxz + dyz)/2 − dz² is +0.01, with z along the axis of Vzz. These counts move charge from anions to cations, so they compare only between sites with like neighbours, and to about 0.03 electron. A positive imbalance makes Vzz more positive, but uneven p orbitals, which aren't counted, often outweigh it."]}, "run_times": {"this_property": ["r²SCAN single point with electric field gradients (12 atoms, 1,125 k-points): 22 s on 16 vCPUs (Intel Xeon).", "r²SCAN single point with electric field gradients (12 atoms, 605 k-points): 34 s on 4 vCPUs (AMD EPYC).", "r²SCAN single point (12 atoms, 605 k-points): 61 s on 4 vCPUs (Intel Xeon).", "Together these used 12 vCPU-minutes."]}}